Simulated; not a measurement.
{"formula": "Ba2Se3S", "space_group": "P1", "property": "Seebeck coefficient against doping and temperature", "of": {"carriers": "electrons"}, "method": {"name": "Boltzmann equation at a constant relaxation time, on HSE06's bands with spin–orbit coupling, as our own script fitted them to its levels and r²SCAN's", "program": "The DFT code and BoltzTraP2 26.3.1", "known_error": "In our only tests with gaps over 1 eV in r²SCAN, on three oxides and TiCoSb, whose gaps reach 2.2 eV, it fell short of all 14 measured coefficients, typically by a third. Our checks add no k-points between the lines that a note describes, so a value can occasionally be off by several times what they show, above all where many bands cross near an edge, as in a supercell."}, "notes": ["Each mass is that of one parabolic band with as many electrons and the same conductivity or Seebeck coefficient.", "While one sign of carrier conducts, the coefficient depends on how the relaxation time changes with energy, and not on its length. The second set of values has scattering in proportion to the density of states, which in doped crystals missed measurements by more, nearly always falling short, and sometimes had the wrong sign.", "The highest power factor is sought among the dopings of 10¹⁷ to 10²¹ per cm³ that give the coefficient the carriers' own sign, and leave the Fermi level within 0.5 eV of the gap.", "Doping only moves the Fermi level in the static crystal's bands, which is crude at 10²¹ per cm³. Phonon drag and polarons are left out, and whether the crystal can be so doped or so heated isn't calculated.", "The remaining notes are on the crystal's structure and ground state.", "The gap in r²SCAN+rVV10 is typically 20 to 30% too narrow, by our tests."], "caution": "Some of these results are doubtful; see the notes after them.", "structure": {"cell": {"a": 4.877, "b": 5.402, "c": 8.501, "alpha": 85.95, "beta": 73.9, "gamma": 63.67}, "sites": [["Ba", "1a", 0, 0, 0], ["Ba", "1a", 0.2397, 0.4988, 0.4918], ["Se", "1a", 0.6194, 0.0321, 0.7171], ["Se", "1a", 0.6194, 0.4638, 0.7746], ["Se", "1a", 0.839, 0.5493, 0.2227], ["S", "1a", 0.3908, 0.9561, 0.2679]], "relaxed_in": "r²SCAN+rVV10", "starting_structure": "a calculated one from the Open Quantum Materials Database"}, "values": {"net_doping_per_cm3": [1e+18, 1e+19, 1e+20, 1e+21], "seebeck_coefficient_microvolt_per_K": {"300 K": [-600, -402, -209, -28], "600 K": [-659, -461, -262, -66], "900 K": [-690, -491, -292, -97]}, "seebeck_coefficient_with_scattering_by_density_of_states_microvolt_per_K": {"300 K": [-580, -383, -200, -29], "600 K": [-664, -466, -270, -47], "900 K": [-688, -490, -290, -75]}, "seebeck_coefficient_by_axis_microvolt_per_K": {"best conducting": {"300 K": [-601, -403, -210, -26], "600 K": [-658, -460, -261, -59], "900 K": [-685, -486, -287, -86]}, "second": {"300 K": [null, null, null, null], "600 K": [null, null, null, -279], "900 K": [-895, -697, -499, -255]}, "third": {"300 K": [null, null, null, null], "600 K": [null, null, null, null], "900 K": [null, null, null, null]}}, "conductivity_over_relaxation_time_1e18_per_ohm_m_s": {"300 K": [0.11, 1.1, 11, 100], "600 K": [0.11, 1.1, 10, 96], "900 K": [0.1, 1.0, 10, 91]}, "conductivity_over_relaxation_time_by_axis_1e18_per_ohm_m_s": {"best conducting": {"300 K": [0.32, 3.2, 32, 300], "600 K": [0.31, 3.1, 31, 280], "900 K": [0.3, 3.0, 29, 260]}, "second": {"300 K": [null, null, null, null], "600 K": [null, null, null, 9.1], "900 K": [0.0067, 0.068, 0.72, 17]}, "third": {"300 K": [null, null, null, null], "600 K": [null, null, null, null], "900 K": [null, null, null, null]}}, "undoped_seebeck_coefficient_microvolt_per_K": {"900 K": -790}, "undoped_seebeck_coefficient_with_scattering_by_density_of_states_microvolt_per_K": {"900 K": -854}, "undoped_seebeck_coefficient_by_axis_microvolt_per_K": {"best conducting": {"900 K": -867}, "second": {"900 K": 298}, "third": {"900 K": null}}, "undoped_conductivity_over_relaxation_time_1e18_per_ohm_m_s": {"900 K": 0.00099}, "undoped_conductivity_over_relaxation_time_by_axis_1e18_per_ohm_m_s": {"best conducting": {"900 K": 0.0028}, "second": {"900 K": 0.00017}, "third": {"900 K": null}}, "undoped_carriers_of_each_sign_per_cm3": {"900 K": 8400000000000000.0}, "fermi_level_above_the_conduction_band_bottom_eV": {"300 K": [-0.12, -0.06, 0.01, 0.19], "600 K": [-0.28, -0.16, -0.04, 0.18], "900 K": [-0.46, -0.28, -0.1, 0.17]}, "conductivity_mass_in_electron_masses": {"300 K": [0.26, 0.26, 0.26, 0.28], "600 K": [0.27, 0.27, 0.27, 0.29], "900 K": [0.28, 0.28, 0.28, 0.31]}, "seebeck_mass_in_electron_masses": {"300 K": [2.3, 2.3, 2.2, 0.93], "600 K": [1.8, 1.8, 1.7, 1.1], "900 K": [1.5, 1.5, 1.5, 1.2]}, "highest_power_factor_over_relaxation_time_1e10_W_per_m_K2_s": {"300 K": 51, "600 K": 87, "900 K": 120}, "doping_at_that_power_factor_per_cm3": {"300 K": 2e+20, "600 K": 3e+20, "900 K": 4e+20}, "seebeck_coefficient_at_that_power_factor_microvolt_per_K": {"300 K": -160, "600 K": -179, "900 K": -179}, "gap_of_these_bands_eV": 1.67}, "ground_state": {"method": "r²SCAN+rVV10", "program": "dft", "energy_above_hull_meV_per_atom": 24, "magnetic_order": "none"}, "notes_on_the_results": {"notes": ["The bands are r²SCAN's, corrected by a fit to HSE06's own levels at 62 k-points. Near the edges the fit misses a point that is left out of it by about 3 meV, on average.", "The bands have a gap of 1.67 eV, against a gap of 1.08 eV in r²SCAN with spin–orbit coupling.", "Within 0.3 eV of their bottom, the conduction bands have minima at the zone-boundary point k = (0.5, 0.5, 0.5) (one valley), at the zone-boundary point k = (0, 0.5, −0.5) (one valley, 0.04 eV higher) and at the zone-boundary point k = (0.5, 0, 0) (one valley, 0.26 eV higher). Here k is in the reciprocal axes of the conventional cell. Valleys with a barrier of under 15 meV between them count as one. Where two bands cross, the interpolation can make the crossing look like a valley.", "The sums count the calculated bands' states within 1.2 eV of the band edges, with BoltzTraP2's limit on the Fermi function's argument (fd._FD_XMAX) set to 60. For the second set, our script finds the mean squared velocity at each energy in bins of 0.005 meV, on up to eight randomly shifted k-meshes.", "BoltzTraP2 interpolated the bands from 1,547 k-points that symmetry leaves distinct, and misses further points near the edges by about 1 meV. The crystal's lattice planes lie up to 8.2 Å apart, so each k-point near a band edge was put on a line of 16 across the zone, at right angles to those planes. As a check, the sums were repeated with lines of half as many, and with a Fourier series that is smoother from one line to the next, each time with other random shifts. That changes the given tables of Seebeck coefficients and conductivities by 5% or less, with a coefficient's size taken as at least 86 μV/K and at most 500. The values along an axis are null wherever it conducts under 2% as well as the best, since the fit's errors of a few meV can exceed the bands' own dispersion along it.", "The undoped values hang on the gap, and the coefficient above all on the assumption that electrons and holes have the same relaxation time. At 900 K they hold only for a perfect crystal, since a real one's defects can outnumber so few carriers. At 300 and 600 K so few carriers cross the gap that they aren't given.", "The values without an axis are for grains of all orientations side by side. In so low a symmetry the axes are the conductivity's principal ones, which are found anew at each doping and temperature. It can conduct under 5% as well along the second and along the third as it does at best, so the coefficient there is of little use."]}, "run_times": {"this_property": ["r²SCAN single point, 2 runs (6 atoms): 14 s (60 k-points) and 39 s (224 k-points) on 4 vCPUs (AMD EPYC).", "r²SCAN single point with band energies (6 atoms, 60 k-points, bands at 192 k-points): 17 s on 16 vCPUs (AMD EPYC).", "r²SCAN single point with band energies, 2 runs (6 atoms, 60 k-points): 16 s (bands at 15 k-points) and 19 s (bands at 52 k-points) on 4 vCPUs (AMD EPYC).", "r²SCAN+SOC single point with band energies, 8 runs (6 atoms, 60 k-points): from 7 s (bands at 12 k-points) to 56 s (bands at 150 k-points) on 16 vCPUs, summing to 4.0 min.", "Gaussian-process model of a hybrid's correction to the bands, 3 runs: 4 to 6 s each on 4 vCPUs (AMD EPYC), summing to 14 s.", "HSE06+SOC single point with band energies, 2 runs (6 atoms, 24 k-points, light settings): 2.6 min (bands at 28 k-points) and 3.2 min (bands at 20 k-points) on 16 vCPUs (Intel Xeon).", "r²SCAN+SOC single point with band energies, 5 runs (6 atoms, 60 k-points): from 29 s to 1.7 min (both of those: bands at 180 k-points) on 16 vCPUs (Intel Xeon), summing to 4.2 min.", "BoltzTraP2, band interpolation and Boltzmann transport, 3 runs (6 atoms, 12 bands): from 39 s (1,091 irreducible k-points) to 52 s (1,547 irreducible k-points) on 4 vCPUs (AMD EPYC), summing to 2.3 min.", "BoltzTraP2, band interpolation and search for valleys (6 atoms, 12 bands, 651 irreducible k-points): 13 s on 4 vCPUs (AMD EPYC).", "Together these used 4.1 vCPU-hours."]}}